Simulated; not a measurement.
{"formula": "Y3NiPt2In3", "space_group": "P-62m", "property": "orbital make-up of the electronic states", "method": {"name": "r²SCAN, with Löwdin's projections of the states", "program": "our DFT code", "known_error": "In our tests on 61 crystals, our DFT code and VASP agreed within 0.05 eV on a centre and 1 point on a share nine times in ten, but another choice of orbitals often changes a share by 10 to 60% of itself, and typically moves a centre by 0.1 eV, or by 0.3 for an early metal's d and 0.7 for a metal's p."}, "notes": ["Our DFT code projects the states on free atoms' orbitals, made orthogonal by Löwdin's method, and our own script averages over energy, so counts and shares are approximate.", "A shell's centre is the mean energy of the middle 80% of its filled states, over all its element's atoms, and its marks are the means around their 10% and 90% points. Its count includes its share of the bonds, so a formally empty shell has one too.", "Energies are from the Fermi level, and states are counted down to −12 eV, or −17 for Y 4d, In 5s and In 5p. A shell may have gaps between its marks, so its centre is a mean and needn't be a level. Weight in a distant band can pull a mark far out, and the centre too.", "Densities of states are of both spins, and are converged to about 5%, except beside narrow peaks and in dips. Those at the Fermi level are averaged over about 0.1 eV, so beside a steep edge they take in its tail.", "The rest of the states lies in shells that aren't named, such as most elements' outer s, or in no orbital, as between the atoms. Most metals' empty p shells aren't projected on, so their neighbours' counts and shares take in part of that weight.", "The d shell of Y is wide enough to take in part of the neighbours' states, so its weight in the filled states and at the Fermi level can be too high.", "These states are calculated without spin–orbit coupling, which would split In 5p and Pt 5d."], "values": {"filled_shells": {"Y 4d": {"electrons_per_atom": 2.1, "centre_eV": -2.57, "lower_mark_eV": -5.6, "upper_mark_eV": -0.3}, "Ni 3d": {"electrons_per_atom": 8.9, "centre_eV": -1.59, "lower_mark_eV": -2.4, "upper_mark_eV": -0.8}, "Pt 5d": {"electrons_per_atom": 9.0, "centre_eV": -3.43, "lower_mark_eV": -4.2, "upper_mark_eV": -2.3}, "In 5s": {"electrons_per_atom": 1.1, "centre_eV": -5.88, "lower_mark_eV": -8.1, "upper_mark_eV": -2.1}, "In 5p": {"electrons_per_atom": 2.3, "centre_eV": -2.64, "lower_mark_eV": -5.9, "upper_mark_eV": -0.4}}, "states_at_the_fermi_level_per_eV_per_atom": 0.8, "mean_states_per_eV_per_atom_in_ranges_from_the_fermi_level": {"−1.5 to 0 eV": 0.71, "−0.3 to 0 eV": 0.68, "0 to 0.3 eV": 0.59, "0 to 1.5 eV": 0.38}, "shares_at_the_fermi_level_percent": {"Y 4d": 43, "In 5p": 32, "Ni 3d": 9, "Pt 5d": 5, "In 5s": 1, "the rest": 10}, "states_at_the_fermi_level_per_eV_per_atom_of_its_element": {"Y 4d": 1.02, "Ni 3d": 0.64, "Pt 5d": 0.19, "In 5s": 0.03, "In 5p": 0.76}}, "structure": {"cell": {"a": 7.625, "c": 3.759}, "sites": [["Y", "3f", 0.4107, 0, 0], ["Ni", "1a", 0, 0, 0], ["Pt", "2d", "1/3", "2/3", 0.5], ["In", "3g", 0.7532, 0, 0.5]], "relaxed_in": "r²SCAN", "starting_structure": "a calculated one from the Open Quantum Materials Database"}, "ground_state": {"method": "r²SCAN", "program": "our DFT code", "energy_above_hull_meV_per_atom": 0, "magnetic_order": "none"}, "notes_on_the_results": {"notes": ["Within 1.5 eV of the Fermi level the density of states, per eV and atom and averaged over about 0.1 eV, is highest (1.88) at the lower end of that range. Within 1.5 eV of the Fermi level it is lowest (0.22) at +0.95 eV."]}, "run_times": {"this_property": ["Our DFT code, r²SCAN single point with density of states (9 atoms, 360 k-points, 1,800-point k-mesh for the density of states): 30 s on 16 vCPUs (Intel Xeon)."]}}